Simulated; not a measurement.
{"material": "amorphous SiO₂/largely crystalline HfO₂ with an oxide layer of 50% La and 50% Li", "family": "dipole layers between amorphous silica and largely crystalline hafnia", "design": {"dopant": "La", "codopant": "Li", "share": 50}, "added_cations_1e14_per_cm2": {"La": 3.63, "Li": 3.63}, "method": "Learned potentials made this structure. NEP89 quenched the two films, and PET-MAD relaxed them, and then, with every mass set to 25 u, melted the middle of the stack at 5000 K, held it at 3200 K for 4.5 ps, cooled it to 1400 K in 9 ps and then to 100 K, and relaxed it. r²SCAN at 500 eV (PAW, Γ point, dipole correction) then relaxed it for up to 12 steps, towards 0.12 eV/Å. Atoms tagged 0 stayed where the potentials put them, and those tagged 2 moved as one body. The undoped stacks' and crystalline oxides' values were calculated beforehand in the DFT code, with the same PAW files. A threshold shift is the vacuum step of a blank, which is the same stack with a layer of HfO₂, less this stack's.", "check_against_measurements": "This method missed its check: for six elements, differences between mean shifts were 0.32 V off, where 0.25 was allowed and predicting no change gives 0.44. That supports a large change's direction, and not its size. The other quantities are unchecked. No measured shift was compared for Li.", "limits": "There is no silicon channel, gate metal or fixed charge, and the layer was put at the interface by hand. The potentials have no explicit long-range electrostatics. PET-MAD's energies favour large dipoles more than r²SCAN's do, so it probably exaggerates differences between layers. The slab's free faces can set its gap. The melt's height is fixed by an assumed volume for each oxide, which the added thickness mostly repeats.", "note": "This is one small glass. Its step scatters from glass to glass by 0.6 to 1.2 V, depending on the layer, so only the mean of many is a prediction. A state's shares are as the DFT code divides it among the atoms, and another division would give other shares.", "zero_of_the_shifts": "The blank only adds HfO₂ to HfO₂, which should shift nothing, yet its vacuum step lies 0.26 ± 0.05 V from that of the stack with no layer, for an unknown cause. So the zero of these shifts is unsure by about that much, and those from the blank were mostly more negative than the measured ones.", "threshold_shift_of_all_cells_V": {"mean": -0.989, "standard_error": 0.079, "cells": 128, "mean_from_the_stack_with_no_layer": -0.724}, "r2SCAN": {"vacuum_step_hafnia_less_silica_eV": -2.422, "slab_gap_eV": 3.521, "highest_filled_state_shares": {"Si": 0.03, "O": 0.94, "Hf": 0.0, "Li": 0.02, "La": 0.01}, "lowest_empty_state_shares": {"Si": 0.0, "O": 0.39, "Hf": 0.61, "Li": 0.0, "La": 0.0}, "threshold_shift_V": 0.639, "largest_force_left_eV_per_angstrom": 0.124, "dopants": {"La": {"effective_coordination_number": 5.6, "oxygen_bond_angstrom": 2.461, "share_of_its_oxygens_on_Si": 0.81, "share_of_its_oxygens_on_Hf": 0.43}, "Li": {"effective_coordination_number": 2.95, "oxygen_bond_angstrom": 1.929, "share_of_its_oxygens_on_Si": 0.64, "share_of_its_oxygens_on_Hf": 0.36}}, "Si_O_Si_bridges": 40, "oxygens_on_one_Si": 17, "O_O_bonds": 0}, "structure_from_the_learned_potentials": {"cell_angstrom": [10.5, 10.5, 29.0], "elements": "Si Si Si O O Si O Si O O O O O Si O Si O Si O O O Si O O Si O O O O O Si Si Si O Si Si O Si O O O O Si O Si O O O O O Si Si O O O Si Si O O O Si O O Si O O O O O O O O O O Hf O Hf Hf Hf O O Hf O O O O O O Hf Hf O Hf Hf O O Hf Hf O O Hf Hf Hf O O O Hf O Hf O Hf Hf O O O O O Hf O O Hf O O O O O O O O O O Hf O O O O O Hf O O Hf O O O Hf O Li O O O La La O O La Li Li O Li La O", "tags": "0111111110000101010111011111001000110011111001111100000000010000100101112111222211211221122121221212212121112212111211221111212112112221212222211111111111111111", "positions_angstrom": [[6.223, 4.49, 6.848], [6.024, 4.441, 9.89], [8.309, 2.658, 11.073], [3.891, 2.581, 12.735], [4.78, 3.394, 16.368], [1.459, 5.525, 10.971], [1.139, 4.735, 9.618], [0.213, 10.136, 14.827], [8.182, 6.944, 10.784], [4.187, 0.811, 6.198], [7.568, 8.087, 6.3], [6.368, 3.982, 8.376], [7.666, 4.291, 6.101], [0.813, 4.726, 15.066], [9.73, 7.758, 7.781], [4.401, 1.058, 12.33], [4.166, 2.169, 8.392], [5.71, 2.052, 16.199], [9.373, 4.705, 8.035], [5.773, 0.562, 12.896], [4.284, 0.872, 10.731], [2.418, 9.397, 13.046], [4.89, 8.663, 6.653], [2.393, 9.219, 11.448], [9.431, 7.011, 11.803], [5.887, 5.99, 10.07], [5.867, 7.48, 11.991], [6.699, 9.278, 10.742], [3.679, 10.112, 8.492], [10.27, 10.38, 7.508], [7.305, 10.359, 9.726], [9.988, 9.17, 8.522], [6.169, 7.696, 7.109], [6.127, 0.39, 8.673], [6.568, 7.493, 10.471], [4.084, 4.071, 12.022], [9.416, 6.224, 5.751], [9.2, 7.764, 6.246], [9.62, 3.194, 10.275], [2.13, 4.139, 14.399], [9.877, 4.348, 14.464], [9.17, 9.78, 14.974], [1.311, 8.395, 10.576], [8.571, 9.499, 9.199], [10.389, 3.931, 9.048], [2.014, 6.953, 10.469], [7.847, 1.224, 10.471], [7.214, 3.874, 10.878], [10.385, 8.268, 11.365], [3.066, 8.208, 13.955], [9.216, 4.729, 6.405], [3.746, 9.859, 6.871], [6.428, 7.874, 8.732], [5.076, 3.48, 6.243], [2.205, 9.547, 6.331], [0.645, 10.102, 6.175], [0.906, 2.618, 6.506], [0.977, 9.071, 9.142], [0.717, 1.18, 5.703], [4.679, 3.768, 10.54], [3.995, 2.358, 6.772], [5.842, 6.102, 6.81], [2.51, 2.918, 6.38], [4.596, 0.791, 9.154], [2.639, 4.822, 11.824], [0.59, 2.769, 8.126], [10.373, 3.712, 5.829], [0.022, 5.743, 11.731], [10.183, 8.895, 5.48], [8.85, 6.917, 13.33], [3.207, 0.309, 13.242], [5.104, 4.859, 12.984], [9.731, 4.76, 21.698], [4.213, 6.245, 15.926], [7.786, 5.127, 17.983], [2.533, 6.32, 17.78], [0.982, 0.625, 21.991], [6.231, 8.533, 23.088], [2.727, 3.287, 23.09], [6.231, 10.007, 21.698], [6.053, 4.052, 18.668], [9.734, 1.958, 19.383], [6.23, 2.035, 21.505], [0.967, 0.793, 19.846], [4.413, 8.909, 19.634], [4.479, 1.99, 23.463], [0.981, 1.995, 23.463], [4.535, 1.247, 19.599], [6.383, 2.264, 19.397], [9.731, 3.289, 23.09], [2.732, 10.01, 21.704], [9.673, 7.508, 19.389], [6.228, 3.285, 23.09], [1.008, 6.146, 19.908], [0.981, 7.243, 23.464], [9.734, 8.538, 23.092], [4.576, 10.248, 17.893], [2.731, 2.037, 21.505], [6.939, 2.305, 15.19], [4.48, 0.623, 21.99], [4.478, 5.872, 21.983], [2.72, 7.464, 15.849], [6.234, 7.283, 21.501], [4.404, 6.211, 19.715], [7.977, 1.99, 23.461], [0.882, 9.961, 17.894], [8.028, 6.062, 19.822], [2.556, 2.138, 19.356], [7.982, 7.24, 23.457], [0.98, 5.876, 21.987], [6.213, 7.782, 19.378], [0.977, 4.437, 23.516], [6.2, 6.449, 17.85], [0.77, 3.306, 19.417], [0.997, 6.346, 15.427], [4.479, 4.431, 23.511], [1.1, 4.927, 18.285], [3.04, 3.87, 18.459], [9.737, 2.039, 21.506], [2.732, 8.536, 23.09], [1.078, 8.641, 19.392], [6.294, 1.413, 17.618], [7.868, 5.338, 15.99], [7.957, 1.041, 19.865], [7.979, 4.433, 23.512], [3.141, 8.793, 17.417], [9.733, 10.01, 21.703], [6.209, 9.214, 17.847], [8.534, 3.225, 18.324], [6.23, 4.757, 21.698], [2.862, 7.596, 19.419], [1.081, 9.234, 15.946], [4.482, 7.238, 23.457], [2.73, 7.287, 21.503], [9.741, 7.289, 21.504], [2.525, 0.908, 17.768], [7.98, 5.872, 21.986], [9.962, 0.916, 17.694], [2.728, 4.759, 21.701], [7.98, 0.622, 21.99], [4.483, 9.68, 23.515], [7.979, 9.682, 23.516], [0.983, 9.685, 23.52], [4.512, 5.167, 17.634], [9.68, 8.707, 17.716], [7.232, 1.356, 13.496], [4.649, 0.805, 15.964], [8.371, 2.653, 12.695], [8.007, 8.599, 19.707], [9.231, 2.49, 15.819], [7.418, 4.849, 13.42], [0.752, 3.887, 16.542], [0.582, 1.204, 15.06], [2.77, 2.155, 15.137], [6.132, 9.248, 12.458], [4.534, 6.736, 12.877], [9.777, 5.983, 17.905], [8.043, 9.831, 18.253], [9.261, 7.416, 15.647], [0.876, 9.638, 13.449]]}, "structure_after_r2SCAN": {"cell_angstrom": [10.5, 10.5, 29.0], "elements": "Si Si Si O O Si O Si O O O O O Si O Si O Si O O O Si O O Si O O O O O Si Si Si O Si Si O Si O O O O Si O Si O O O O O Si Si O O O Si Si O O O Si O O Si O O O O O O O O O O Hf O Hf Hf Hf O O Hf O O O O O O Hf Hf O Hf Hf O O Hf Hf O O Hf Hf Hf O O O Hf O Hf O Hf Hf O O O O O Hf O O Hf O O O O O O O O O O Hf O O O O O Hf O O Hf O O O Hf O Li O O O La La O O La Li Li O Li La O", "tags": "0111111110000101010111011111001000110011111001111100000000010000100101112111222211211221122121221212212121112212111211221111212112112221212222211111111111111111", "positions_angstrom": [[6.223, 4.49, 6.848], [6.068, 4.446, 9.889], [8.347, 2.646, 11.141], [4.111, 2.822, 12.701], [4.417, 4.008, 16.064], [1.372, 5.592, 10.943], [1.019, 4.953, 9.522], [-0.11, 10.729, 14.413], [8.259, 7.058, 10.721], [4.187, 0.811, 6.198], [7.568, 8.087, 6.3], [6.368, 3.982, 8.376], [7.666, 4.291, 6.101], [0.358, 5.357, 14.822], [9.73, 7.758, 7.781], [4.427, 1.238, 12.33], [4.166, 2.169, 8.392], [5.331, 2.652, 15.914], [9.373, 4.705, 8.035], [5.693, 0.556, 12.949], [4.358, 0.995, 10.729], [2.195, 9.877, 12.832], [4.89, 8.663, 6.653], [2.408, 9.483, 11.293], [9.48, 7.236, 11.759], [6.077, 5.993, 10.202], [6.016, 7.511, 12.066], [6.674, 9.303, 10.71], [3.679, 10.112, 8.492], [10.27, 10.38, 7.508], [7.322, 10.399, 9.71], [9.988, 9.17, 8.522], [6.169, 7.696, 7.109], [6.127, 0.39, 8.673], [6.662, 7.57, 10.414], [3.969, 4.239, 11.871], [9.416, 6.224, 5.751], [9.2, 7.764, 6.246], [9.63, 3.238, 10.308], [1.746, 4.819, 14.268], [9.492, 4.94, 14.092], [8.803, 10.535, 14.479], [1.391, 8.477, 10.561], [8.571, 9.499, 9.199], [10.389, 3.931, 9.048], [2.113, 7.022, 10.659], [7.874, 1.232, 10.471], [7.155, 3.788, 10.942], [10.474, 8.435, 11.352], [2.734, 8.676, 13.767], [9.216, 4.729, 6.405], [3.746, 9.859, 6.871], [6.428, 7.874, 8.732], [5.076, 3.48, 6.243], [2.205, 9.547, 6.331], [0.645, 10.102, 6.175], [0.906, 2.618, 6.506], [0.977, 9.071, 9.142], [0.717, 1.18, 5.703], [4.615, 3.953, 10.419], [3.995, 2.358, 6.772], [5.842, 6.102, 6.81], [2.51, 2.918, 6.38], [4.596, 0.791, 9.154], [2.396, 4.594, 11.677], [0.59, 2.769, 8.126], [10.373, 3.712, 5.829], [-0.016, 5.922, 11.731], [10.183, 8.895, 5.48], [8.787, 7.447, 13.201], [3.037, 0.728, 13.085], [4.697, 5.306, 12.8], [9.269, 5.517, 21.372], [3.784, 6.854, 15.637], [7.321, 5.829, 17.661], [2.089, 6.981, 17.499], [0.52, 1.382, 21.665], [5.768, 9.29, 22.762], [2.264, 4.043, 22.765], [5.768, 10.764, 21.373], [5.559, 4.769, 18.367], [9.276, 2.661, 19.032], [5.768, 2.791, 21.18], [0.513, 1.5, 19.52], [3.949, 9.613, 19.339], [4.016, 2.747, 23.138], [0.518, 2.752, 23.138], [4.07, 1.954, 19.315], [6.005, 3.005, 19.081], [9.268, 4.045, 22.765], [2.27, 10.767, 21.379], [9.204, 8.258, 19.072], [5.765, 4.042, 22.764], [0.542, 6.877, 19.589], [0.518, 8.0, 23.138], [9.271, 9.294, 22.766], [4.124, 10.941, 17.63], [2.269, 2.794, 21.179], [6.567, 2.794, 14.915], [4.018, 1.38, 21.664], [4.016, 6.628, 21.658], [2.271, 8.052, 15.625], [5.771, 8.04, 21.176], [3.94, 6.924, 19.423], [7.514, 2.747, 23.136], [0.419, 10.678, 17.517], [7.546, 6.798, 19.501], [2.103, 2.822, 19.022], [7.519, 7.997, 23.131], [0.518, 6.633, 21.662], [5.756, 8.471, 19.054], [0.514, 5.194, 23.191], [5.74, 7.139, 17.534], [0.309, 4.015, 19.119], [0.532, 6.971, 15.196], [4.017, 5.188, 23.186], [0.621, 5.614, 17.978], [2.551, 4.542, 18.096], [9.274, 2.796, 21.181], [2.269, 9.292, 22.764], [0.618, 9.368, 19.028], [5.846, 2.059, 17.375], [7.434, 6.083, 15.676], [7.53, 1.697, 19.562], [7.516, 5.189, 23.187], [2.676, 9.47, 17.119], [9.271, 10.766, 21.378], [5.743, 9.89, 17.541], [7.938, 3.937, 18.217], [5.767, 5.514, 21.372], [2.396, 8.31, 19.091], [0.578, 9.767, 15.602], [4.02, 7.995, 23.131], [2.267, 8.044, 21.178], [9.279, 8.046, 21.179], [2.086, 1.592, 17.436], [7.517, 6.629, 21.66], [9.535, 1.663, 17.334], [2.265, 5.516, 21.376], [7.518, 1.378, 21.665], [4.02, 10.437, 23.189], [7.517, 10.438, 23.19], [0.52, 10.442, 23.195], [4.06, 5.799, 17.327], [9.178, 9.484, 17.415], [7.288, 1.187, 13.519], [4.248, 1.423, 15.689], [8.502, 2.52, 12.73], [7.535, 9.316, 19.41], [8.871, 2.999, 15.168], [6.988, 5.644, 13.093], [0.166, 4.562, 16.293], [0.362, 1.737, 14.775], [2.463, 2.789, 14.805], [6.17, 9.355, 12.433], [4.211, 7.132, 12.677], [9.299, 6.732, 17.61], [7.533, 10.593, 17.996], [8.844, 8.099, 15.426], [0.646, 10.252, 13.076]]}, "run_times": ["melt and quench of 2 cells with the learned potential PET-MAD, 64 runs (160 atoms): 3,018 to 5,734 s each on 4 vCPUs (AMD EPYC, Intel Xeon).", "r²SCAN relaxation, 128 runs (160 atoms): 147 to 932 s each on 16 vCPUs (AMD EPYC, Intel Xeon).", "HSE06 single point, 4 runs (160 atoms): 391 to 880 s each on 16 vCPUs (AMD EPYC, Intel Xeon)."]}